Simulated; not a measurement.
{"formula": "TaNb2Mn9", "space_group": "R-3m", "property": "magnetic ground state among collinear orders", "method": {"name": "r²SCAN", "program": "dft", "known_error": "On metals of V to Ni other than oxides and halides in our tests, it told rightly whether a magnet has a net moment or is an antiferromagnet in 82 of 96, made strong magnets' net moments 14% too large on average, and gave moments to 13 of 22 that have no magnetic order. Its competing phases and elements may have used any of our builds. Put on one zero, their energies agreed within 0.13 meV per atom in nine of ten, but about one magnetic run in fifty ended in another state."}, "notes": ["The moments are spins alone, and a site's is that within a sphere whose radius is about 0.4 of its atom's shortest bond.", "A label such as Mn1 counts that element's sites, in the structure's order.", "The values with spin–orbit coupling rest on a further run, with no atom moved and the spins started along c. All the others leave it out.", "Plain r²SCAN's moments in the antiferromagnetic metals that we tested were about right where the measured ones are large, but 1 to 2 μB too high where those are about 2 μB or less. Plain r²SCAN also gives moments, small or large, to many metals that have no magnetic order.", "r²SCAN's large moments on Mn made several metals' volumes over 5% too large in our tests."], "caution": "Some of these results are doubtful; see the notes after them.", "structure": {"cell": {"a": 4.97, "c": 24.004}, "sites": [["Ta", "3a", 0, 0, 0], ["Nb", "6c", 0, 0, 0.1405], ["Mn", "3b", 0, 0, 0.5], ["Mn", "6c", 0, 0, 0.3365], ["Mn", "18h", 0.1618, 0.8382, 0.2483]], "relaxed_in": "r²SCAN", "starting_structure": "a calculated one from the Alexandria database"}, "values": {"magnetic_order": "antiferromagnetic", "kind_of_order_is_decided_in_this_method": true, "net_moment_μB_per_formula_unit": 0.0, "site_moments_μB": {"Nb": [0.2, -0.2], "Mn1": [2.71, -2.71], "Mn2": [3.07, -3.07], "Mn3": [2.92, -2.92, 2.71, -2.71]}, "with_spin_orbit": {"sizes_of_spin_moments_μB": {"Nb": 0.2, "Mn": {"from": 2.7, "to": 3.07}}}, "without_it_on_the_same_k_points": {"sizes_of_spin_moments_μB": {"Nb": 0.2, "Mn": {"from": 2.7, "to": 3.07}}}, "list_of_orders": [{"order": "spins opposed in 2/3 of the Mn3–Mn3 pairs at 2.38 Å, 2/3 of the Mn1–Mn3 pairs at 2.46 Å and 2/3 of the Mn3–Mn3 pairs at 4.09 Å", "energy_meV_per_magnetic_atom": -150}, {"order": "the ground state's order (spins opposed in 2/3 of the Mn3–Mn3 pairs at 2.38 Å, all of the Mn1–Mn3 pairs at 2.46 Å and 1/3 of the Mn3–Mn3 pairs at 4.09 Å)", "energy_meV_per_magnetic_atom": -144}, {"order": "spins opposed in 2/3 of the Mn3–Mn3 pairs at 2.38 Å, 2/3 of the Mn1–Mn3 pairs at 2.46 Å and none of the Mn3–Mn3 pairs at 4.09 Å", "energy_meV_per_magnetic_atom": -138}, {"order": "parallel spins on Mn1, Mn2 and Mn3 with Ta and Nb opposed (1.2 to 2.6 μB on Mn)", "energy_meV_per_magnetic_atom": 0}]}, "ground_state": {"method": "r²SCAN", "program": "dft", "energy_above_hull_meV_per_atom": 128}, "notes_on_the_results": {"notes": ["By their coarse meshes of k-points, the list's energies can be several meV off.", "Spins are opposed in 2/3 of the Mn3–Mn3 pairs at 2.41 Å and in all of the Mn1–Mn3 pairs at 2.45 Å.", "This is the lowest state found from 71 collinear starts. The list's distances and energies, per Mn, are from rougher runs with fewer k-points, on one structure close to the final one. With the two compared states relaxed and with the full k-points, this state lies 135 meV per Mn below parallel spins. The order that is lowest in the list ends 17.4 meV per Mn above this one. The list leaves out further states, from −119 up.", "By our own fit to the orders' energies, the couplings compete. So a non-collinear order, which this search leaves out, may be lower.", "In its magnetic order, a distortion strains the crystal by up to 1.4% and shifts atoms by up to 0.09 Å, which is averaged out in the structure that is given."]}}